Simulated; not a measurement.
{"formula": "Tl2HgBr4", "space_group": "C2/m", "property": "electric field gradients and quadrupole couplings", "method": {"name": "r²SCAN+rVV10", "program": "dft", "known_error": "These runs use's own PAW data, which differ from the ground state's."}, "notes": ["The gradients are for atoms at rest. Vzz is the tensor's principal value of largest size. A coupling is the size of eQVzz/h, for the isotope's tabulated quadrupole moment Q (Stone, IAEA, INDC(NDS)-0833, 2021). A site's number counts its element's sites in the structure's order.", "Spin–orbit coupling is left out, which can move the gradients at and beside Tl and Hg. In our tests it moved some heavy elements' by next to nothing, and Bi's in Bi₂Se₃ by over half.", "We haven't compared a gradient at Tl and Hg with measurement, so the known error doesn't cover it.", "The remaining notes are on the crystal's structure and ground state.", "Without spin–orbit coupling, the gap in r²SCAN+rVV10 of a halide of Tl or Pb is typically about 10% too narrow."], "caution": "The crystal's structure or ground state is in some doubt; see the notes after the results.", "structure": {"cell": {"a": 13.297, "b": 4.502, "c": 8.589, "beta": 118.85}, "sites": [["Tl", "4i", 0.3487, 0, 0.3104], ["Hg", "2a", 0, 0, 0], ["Br", "4i", 0.0532, 0, 0.333], ["Br", "4i", 0.3345, 0, 0.9245]], "relaxed_in": "r²SCAN+rVV10", "starting_structure": "a calculated one from the Alexandria database"}, "values": {"sites": {"Tl": {"Vzz_1e21_V_per_m2": 5.42, "asymmetry": 0.71}, "Hg": {"Vzz_1e21_V_per_m2": -28.8, "asymmetry": 0.3, "Vzz_axis": "towards a neighbouring Br", "isotope": "201Hg", "quadrupole_coupling_size_MHz": 269, "highest_NQR_line_MHz": 137}, "Br1": {"Vzz_1e21_V_per_m2": 32.9, "asymmetry": 0.07, "isotope": "79Br", "quadrupole_coupling_size_MHz": 245, "highest_NQR_line_MHz": 123}, "Br2": {"Vzz_1e21_V_per_m2": -10.8, "asymmetry": 0.78, "isotope": "79Br", "quadrupole_coupling_size_MHz": 80.7, "highest_NQR_line_MHz": 44.2}}}, "ground_state": {"method": "r²SCAN+rVV10", "program": "dft", "energy_above_hull_meV_per_atom": 27, "magnetic_order": "none"}, "notes_on_the_results": {"notes": ["The remaining notes are on the crystal's structure and ground state.", "The crystal's strongest bonds, judged by their lengths, formed layers before its relaxation, and now form a three-dimensional network."]}, "run_times": {"this_property": ["r²SCAN+rVV10 single point with electric field gradients (7 atoms, 192 k-points): 23 s on 4 vCPUs (Intel Xeon)."]}}